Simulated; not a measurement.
{"formula": "Ba3SrNi", "space_group": "Pm-3m", "property": "relaxed structure and formation energy", "method": {"name": "r²SCAN", "program": "dft", "known_error": "On alloys and other crystals with few anions or none in our tests, it missed measured formation enthalpies by 0.05 eV per atom and volumes by 1.5% on average. Its competing phases and elements may have used any of our builds. Put on one zero, their energies agreed within 0.13 meV per atom in nine of ten, but about one magnetic run in fifty ended in another state."}, "notes": ["A learned potential took the relaxation's first steps, and DFT finished it. No distortion of lower symmetry was looked for, except any that an order of spins or orbitals brings, so the crystal may be unstable against one.", "The hull is built from a list of measured and predicted phases of these elements, in the same method. Most of those were relaxed by a learned potential and then loosely by DFT, which in a few left the potential's cell as it was.", "In our tests the cohesive energies of 22 transition metals missed by 0.4 eV per atom on average, and a compound carries its elements' errors in proportion.", "The states at the Fermi level are averaged over about 0.1 eV."], "caution": "Some of these results are doubtful; see the notes after them.", "structure": {"cell": {"a": 6.293}, "sites": [["Ba", "3c", 0, 0.5, 0.5], ["Sr", "1a", 0, 0, 0], ["Ni", "1b", 0.5, 0.5, 0.5]], "relaxed_in": "r²SCAN", "before_relaxation": {"source": "a calculated one from the Alexandria database", "space_group": "Pm-3m", "cell": {"a": 6.295}, "sites": [["Ba", "3c", 0, 0.5, 0.5], ["Sr", "1a", 0, 0, 0], ["Ni", "1b", 0.5, 0.5, 0.5]]}}, "values": {"formation_energy_eV_per_atom": 0.054, "energy_above_hull_meV_per_atom": 83, "cohesive_energy_eV_per_atom": 2.46, "band_gap_eV": 0.0, "states_at_fermi_level_per_eV_per_atom": 0.78, "unenhanced_sommerfeld_coefficient_mJ_per_K2_per_mol_of_atoms": 1.83, "density_g_per_cm3": 3.72, "volume_Å3_per_atom": 49.85, "magnetic_order": "none", "dimensions_of_bonding": 3, "is_polar": false, "nearest_neighbours_Å": {"Ba–Ni": 3.15, "Ba–Sr": 4.45}, "neighbours": {"Ba": "2 Ni at 3.15 Å (180° apart), 8 Ba at 4.45 Å and 4 Sr at 4.45 Å", "Sr": "12 Ba at 4.45 Å [cuboctahedron]", "Ni": "6 Ba at 3.15 Å [octahedron]"}, "lowest_mixture_of_other_formulas": [{"formula": "Ba13Sr2", "space_group": "P-1", "share_of_atoms": 0.667, "formation_energy_eV_per_atom": -0.022, "structure_is_from": "Alexandria"}, {"formula": "Sr2Ni3", "space_group": "P-3m1", "share_of_atoms": 0.278, "formation_energy_eV_per_atom": -0.048, "structure_is_from": "OQMD"}, {"formula": "Ba2Ni3", "space_group": "P-3m1", "share_of_atoms": 0.056, "formation_energy_eV_per_atom": -0.018, "structure_is_from": "OQMD"}], "energy_above_that_mixture_meV_per_atom": 83}, "notes_on_the_results": {"notes": ["The formation energy is relative to bcc Ba, fcc Sr (ferromagnetic in r²SCAN, unlike the real metal; the moments lower that metal by about 8 meV per Sr atom) and ferromagnetic fcc Ni.", "Another structure of this formula, one from Alexandria in space group Cc, lies 38 meV per atom below the crystal. That structure has a formation energy of 0.016 eV per atom and 50.6 Å³ per atom, and is listed with 10 atoms in its primitive cell. On its own mesh of k-points, that structure's gap is zero in r²SCAN.", "No lower state came from starting with parallel or opposed spins."]}, "run_times": {"relaxation_and_ground_state": ["The learned potential PET-OMat, first guess at the structure, which DFT may not use (5 atoms): 9 s on 4 vCPUs (AMD EPYC).", "r²SCAN single point, 7 runs: from 11 s (5 atoms, 128 k-points, light settings) to 35 s (10 atoms, 64 k-points, spin-polarised, light settings) on 4 vCPUs (Intel Xeon), summing to 2.3 min.", "r²SCAN relaxation, 2 runs (5 atoms, 4 steps): 15 s (256 k-points) and 30 s (500 k-points) on 4 vCPUs (Intel Xeon).", "r²SCAN single point with band energies (5 atoms, 256 k-points, bands at 44 k-points): 17 s on 4 vCPUs (Intel Xeon).", "Together these used 14 vCPU-minutes."]}}